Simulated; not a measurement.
{"formula": "(NH3OH)C3H2O2N9", "space_group": "P1", "property": "electric field gradients and quadrupole couplings", "method": {"name": "r²SCAN+rVV10", "program": "dft", "known_error": "In our tests on 74 crystals, 83 quadrupole couplings of various elements lay typically 10% from the measured ones, and within 25% four times in five, though small ones can be far off."}, "notes": ["The gradients are for atoms at rest. Vzz is the tensor's principal value of largest size. A coupling is the size of eQVzz/h, for the isotope's tabulated quadrupole moment Q (Stone, IAEA, INDC(NDS)-0833, 2021). A site's number counts its element's sites in the structure's order.", "Our tests had no ²H, and no ¹⁴N in a molecule. Where water or a CH₃, NH₃ or NH₄ group turns, a measured coupling is an average, and can be far smaller."], "caution": "Some of these results are doubtful; see the notes after them.", "structure": {"cell": {"a": 3.946, "b": 6.889, "c": 7.733, "alpha": 78.14, "beta": 78.09, "gamma": 80.63}, "sites": [["C", "1a", 0, 0, 0], ["C", "1a", 0.125, 0.4405, 0.6806], ["C", "1a", 0.7435, 0.3743, 0.9254], ["H", "1a", 0.3002, 0.7335, 0.9759], ["H", "1a", 0.5504, 0.0633, 0.5801], ["H", "1a", 0.6631, 0.9814, 0.3828], ["H", "1a", 0.8398, 0.8516, 0.5638], ["H", "1a", 0.9357, 0.2449, 0.4027], ["H", "1a", 0.9607, 0.7292, 0.1631], ["O", "1a", 0.0339, 0.1053, 0.4488], ["O", "1a", 0.3823, 0.7138, 0.4137], ["O", "1a", 0.8034, 0.4882, 0.3273], ["N", "1a", 0.0254, 0.2915, 0.8174], ["N", "1a", 0.0969, 0.8078, 0.052], ["N", "1a", 0.1686, 0.0986, 0.8484], ["N", "1a", 0.4095, 0.3938, 0.5588], ["N", "1a", 0.5246, 0.5387, 0.4323], ["N", "1a", 0.5912, 0.2672, 0.0787], ["N", "1a", 0.6672, 0.5664, 0.8575], ["N", "1a", 0.7181, 0.0835, 0.1182], ["N", "1a", 0.7508, 0.9935, 0.4971], ["N", "1a", 0.9019, 0.608, 0.7065]], "relaxed_in": "r²SCAN+rVV10", "starting_structure": "a measured one from the Crystallography Open Database"}, "values": {"sites": {"C1": {"Vzz_1e21_V_per_m2": 2.02, "asymmetry": 0.6}, "C2": {"Vzz_1e21_V_per_m2": 1.04, "asymmetry": 0.84}, "C3": {"Vzz_1e21_V_per_m2": 1.54, "asymmetry": 0.69}, "H1": {"Vzz_1e21_V_per_m2": 2.91, "asymmetry": 0.2, "isotope": "2H", "quadrupole_coupling_size_MHz": 0.201, "highest_NQR_line_MHz": 0.161}, "H2": {"Vzz_1e21_V_per_m2": 2.87, "asymmetry": 0.08, "isotope": "2H", "quadrupole_coupling_size_MHz": 0.199, "highest_NQR_line_MHz": 0.153}, "H3": {"Vzz_1e21_V_per_m2": 2.61, "asymmetry": 0.05, "isotope": "2H", "quadrupole_coupling_size_MHz": 0.18, "highest_NQR_line_MHz": 0.138}, "H4": {"Vzz_1e21_V_per_m2": 2.12, "asymmetry": 0.1, "isotope": "2H", "quadrupole_coupling_size_MHz": 0.147, "highest_NQR_line_MHz": 0.114}, "H5": {"Vzz_1e21_V_per_m2": 2.72, "asymmetry": 0.27, "isotope": "2H", "quadrupole_coupling_size_MHz": 0.188, "highest_NQR_line_MHz": 0.154}, "H6": {"Vzz_1e21_V_per_m2": 3.27, "asymmetry": 0.17, "isotope": "2H", "quadrupole_coupling_size_MHz": 0.226, "highest_NQR_line_MHz": 0.179}, "O1": {"Vzz_1e21_V_per_m2": 26.0, "asymmetry": 0.75, "isotope": "17O", "quadrupole_coupling_size_MHz": 16.1, "highest_NQR_line_MHz": 4.43}, "O2": {"Vzz_1e21_V_per_m2": 21.1, "asymmetry": 0.96, "isotope": "17O", "quadrupole_coupling_size_MHz": 13.0, "highest_NQR_line_MHz": 3.47}, "O3": {"Vzz_1e21_V_per_m2": 22.1, "asymmetry": 0.57, "isotope": "17O", "quadrupole_coupling_size_MHz": 13.7, "highest_NQR_line_MHz": 3.88}, "N1": {"Vzz_1e21_V_per_m2": -5.23, "asymmetry": 0.82, "Vzz_axis": "at 90° to its shortest bond (to N)", "isotope": "14N", "quadrupole_coupling_size_MHz": 2.59, "highest_NQR_line_MHz": 2.47}, "N2": {"Vzz_1e21_V_per_m2": -6.51, "asymmetry": 0.5, "Vzz_axis": "at 89° to the line to its nearest atom, an H", "isotope": "14N", "quadrupole_coupling_size_MHz": 3.22, "highest_NQR_line_MHz": 2.82}, "N3": {"Vzz_1e21_V_per_m2": 9.52, "asymmetry": 0.42, "Vzz_axis": "at 51° to its shortest bond (to C)", "isotope": "14N", "quadrupole_coupling_size_MHz": 4.71, "highest_NQR_line_MHz": 4.03}, "N4": {"Vzz_1e21_V_per_m2": 9.67, "asymmetry": 0.29, "Vzz_axis": "at 21° to its shortest bond (to N)", "isotope": "14N", "quadrupole_coupling_size_MHz": 4.78, "highest_NQR_line_MHz": 3.93}, "N5": {"Vzz_1e21_V_per_m2": -1.48, "asymmetry": 0.65, "Vzz_axis": "at 89° to its shortest bond (to O)", "isotope": "14N", "quadrupole_coupling_size_MHz": 0.733, "highest_NQR_line_MHz": 0.669}, "N6": {"Vzz_1e21_V_per_m2": -11.9, "asymmetry": 0.29, "Vzz_axis": "at 65° to its shortest bond (to N)", "isotope": "14N", "quadrupole_coupling_size_MHz": 5.9, "highest_NQR_line_MHz": 4.85}, "N7": {"Vzz_1e21_V_per_m2": -7.92, "asymmetry": 0.59, "Vzz_axis": "at 42° to its shortest bond (to C)", "isotope": "14N", "quadrupole_coupling_size_MHz": 3.91, "highest_NQR_line_MHz": 3.51}, "N8": {"Vzz_1e21_V_per_m2": -9.69, "asymmetry": 0.15, "Vzz_axis": "at 64° to its shortest bond (to N)", "isotope": "14N", "quadrupole_coupling_size_MHz": 4.79, "highest_NQR_line_MHz": 3.77}, "N9": {"Vzz_1e21_V_per_m2": 8.87, "asymmetry": 0.15, "Vzz_axis": "towards a neighbouring O", "isotope": "14N", "quadrupole_coupling_size_MHz": 4.38, "highest_NQR_line_MHz": 3.45}, "N10": {"Vzz_1e21_V_per_m2": -8.17, "asymmetry": 0.66, "Vzz_axis": "at 64° to its shortest bond (to N)", "isotope": "14N", "quadrupole_coupling_size_MHz": 4.04, "highest_NQR_line_MHz": 3.7}}}, "ground_state": {"method": "r²SCAN+rVV10", "program": "dft", "energy_above_hull_meV_per_atom": 481, "magnetic_order": "none"}, "notes_on_the_results": {"notes": ["By Löwdin's projections, N4's p orbital along the axis of Vzz holds 0.99 electrons, and the two across it 1.46 each on average; N6's p orbital along the axis of Vzz holds 1.59 electrons, and the two across it 1.03 each on average; N8's p orbital along the axis of Vzz holds 1.54 electrons, and the two across it 1.08 each on average. These counts move charge from anions to cations, so they compare only between sites with like neighbours, and to about 0.03 electron. In our tests such counts followed large changes of a gradient, but not always those of about 10%.", "Where the asymmetry is near 1, Vzz's sign and axis say little.", "The remaining notes are on the crystal's structure and ground state.", "In our tests on crystals of molecules, so narrow a gap in r²SCAN+rVV10 was typically 25 to 40% narrower than HSE06's, which may itself be too narrow."]}, "run_times": {"this_property": ["r²SCAN+rVV10 single point with electric field gradients (22 atoms, 240 k-points): 20 s on 16 vCPUs (AMD EPYC).", "r²SCAN+rVV10 single point (22 atoms, 240 k-points): 23 s on 16 vCPUs (AMD EPYC).", "Together these used 11 vCPU-minutes."]}}